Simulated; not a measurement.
{"formula": "Tl2HgSn3Cl8", "space_group": "R3m", "property": "orbital make-up of the electronic states", "method": {"name": "r²SCAN+rVV10, with Löwdin's projections of the states", "program": "our DFT code", "known_error": "In our tests on 61 crystals, our DFT code and VASP agreed within 0.05 eV on a centre and 1 point on a share nine times in ten, but another choice of orbitals often changes a share by 10 to 60% of itself, and typically moves a centre by 0.1 eV, or by 0.3 for an early metal's d and 0.7 for a metal's p."}, "notes": ["Our DFT code projects the states on free atoms' orbitals, made orthogonal by Löwdin's method, and our own script averages over energy, so counts and shares are approximate.", "A shell's centre is the mean energy of the middle 80% of its filled states, over all its element's atoms, and its marks are the means around their 10% and 90% points. Its count includes its share of the bonds, so a formally empty shell has one too.", "Energies are from the valence-band top, and states are counted down to −17 eV. A shell may have gaps between its marks, so its centre is a mean and needn't be a level. Weight in a distant band can pull a mark far out, and the centre too.", "The shares of the highest filled and the lowest empty state are means over any states that are degenerate with them. Those within 0.3 eV can differ, since a flatter band nearby can outweigh that state.", "The rest of the states lies in shells that aren't named, such as most elements' outer s, or in no orbital, as between the atoms. Most metals' empty p shells aren't projected on, so their neighbours' counts and shares take in part of that weight.", "These states are calculated without spin–orbit coupling, which would split Hg 5d, Sn 5p and Tl 6p.", "The remaining notes are on the crystal's structure and ground state.", "Without spin–orbit coupling, the gap in r²SCAN+rVV10 of a halide of Tl or Pb is typically about 10% too narrow.", "With spin–orbit coupling a gap in r²SCAN+rVV10 is usually too narrow, so it needn't be nearer the real one than the gap without."], "values": {"filled_shells": {"Tl 6s": {"electrons_per_atom": 1.9, "centre_eV": -3.97, "lower_mark_eV": -5.1, "upper_mark_eV": -1.3}, "Tl 6p": {"electrons_per_atom": 0.7, "centre_eV": null, "lower_mark_eV": null, "upper_mark_eV": -1.0}, "Hg 5d": {"electrons_per_atom": 10.0, "centre_eV": -4.35, "lower_mark_eV": -4.4, "upper_mark_eV": -4.2}, "Sn 5s": {"electrons_per_atom": 1.9, "centre_eV": -4.8, "lower_mark_eV": -7.7, "upper_mark_eV": -0.5}, "Sn 5p": {"electrons_per_atom": 1.3, "centre_eV": null, "lower_mark_eV": null, "upper_mark_eV": -2.5}, "Cl 3p": {"electrons_per_atom": 5.4, "centre_eV": -2.81, "lower_mark_eV": -4.8, "upper_mark_eV": -1.2}}, "shares_within_0.3_eV_of_the_valence_band_top_percent": {"Cl 3p": 56, "Sn 5s": 22, "Tl 6s": 7, "Tl 6p": 2, "Sn 5p": 2, "the rest": 12}, "shares_within_0.3_eV_of_the_conduction_band_bottom_percent": {"Sn 5p": 43, "Tl 6p": 35, "Cl 3p": 8, "Sn 5s": 1, "the rest": 12}, "shares_of_the_highest_filled_state_percent": {"Cl 3p": 53, "Sn 5s": 19, "Tl 6s": 9, "Sn 5p": 1, "the rest": 18}, "shares_of_the_lowest_empty_state_percent": {"Sn 5p": 48, "Tl 6p": 34, "Cl 3p": 5, "the rest": 13}}, "structure": {"cell": {"a": 7.991, "c": 26.32}, "sites": [["Tl", "3a", 0, 0, 0], ["Tl", "3a", 0, 0, 0.3467], ["Hg", "3a", 0, 0, 0.6366], ["Sn", "9b", 0.1693, 0.8307, 0.8214], ["Cl", "3a", 0, 0, 0.2261], ["Cl", "3a", 0, 0, 0.7644], ["Cl", "9b", 0.1612, 0.8388, 0.0784], ["Cl", "9b", 0.1767, 0.8233, 0.5434]], "relaxed_in": "r²SCAN+rVV10", "starting_structure": "a calculated one from the Alexandria database"}, "ground_state": {"method": "r²SCAN+rVV10", "program": "our DFT code", "energy_above_hull_meV_per_atom": 154, "magnetic_order": "none"}, "notes_on_the_results": {"notes": ["Part of Tl 6p lies far down, among the s bands, which pull its lower mark down to −14.8 eV, and can pull its centre too, which comes out at −4.44 eV, so neither is given as a value.", "Part of Sn 5p lies far down, among the s bands, which pull its lower mark down to −15.2 eV, and can pull its centre too, which comes out at −5.19 eV, so neither is given as a value."]}, "run_times": {"this_property": ["Our DFT code, r²SCAN+rVV10 single point with density of states (14 atoms, 4×4×4 k-mesh, 9×9×9 k-mesh for the density of states): 1.7 min on 16 vCPUs (Intel Xeon)."]}}